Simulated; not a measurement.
{"formula": "HfMoAl", "space_group": "Pnma", "property": "plasma frequency and Fermi velocity", "method": {"name": "r²SCAN", "program": "The DFT code and BoltzTraP2 26.3.1", "known_error": "In our tests on 28 metals, its plasma frequencies missed the measured ones by 13% in the median and were mostly too high, most of all in the magnets Fe and FeSn, at 1.7 and 2.6 times the measured."}, "notes": ["BoltzTraP2 interpolated the bands from 450 irreducible k-points. The sums over the Fermi surface are at 300 K, without spin–orbit coupling. The plasma frequency is Drude's, unscreened. All electrons are taken to have one mean free path λ, which isn't calculated. Correlations that make electrons heavier are left out."], "caution": "The crystal's structure or ground state is in some doubt; see the notes after the results.", "structure": {"cell": {"a": 7.282, "b": 3.397, "c": 8.563}, "sites": [["Hf", "4c", 0.0575, 0.25, 0.1652], ["Mo", "4c", 0.1169, 0.25, 0.5646], ["Al", "4c", 0.2472, 0.25, 0.8643]], "relaxed_in": "r²SCAN", "starting_structure": "a calculated one from the Open Quantum Materials Database"}, "values": {"plasma_frequency_eV": 3.56, "rms_fermi_velocity_1e5_m_per_s": 4.16, "resistivity_times_mean_free_path_1e-16_ohm_m2": 16.7, "lowest_plasma_frequency_eV": 2.69, "highest_plasma_frequency_eV": 4.64, "resistivity_times_mean_free_path_along_best_axis_1e-16_ohm_m2": 9.97, "resistivity_times_mean_free_path_along_worst_axis_1e-16_ohm_m2": 28.9}, "ground_state": {"method": "r²SCAN", "program": "dft", "energy_above_hull_meV_per_atom": 57, "magnetic_order": "none"}, "notes_on_the_results": {"notes": ["The plasma frequency is 4.64 eV along b, 3.06 along c and 2.69 along a, with a root mean square of 3.56. On their own k-mesh, these sums have 0.50 states per eV and atom at the Fermi level.", "The resistivity times λ is 9.97 × 10⁻¹⁶ Ω m² along b, 22.1 along c and 28.9 along a, with a harmonic mean of 16.7.", "The remaining notes are on the crystal's structure and ground state.", "Another structure of this formula, one from the Materials Project in space group Amm2, lies 46 meV per atom below the crystal."]}, "run_times": {"this_property": ["r²SCAN single point with band energies, 5 runs (12 atoms, 216 k-points): from 7 s (bands at 184 k-points) to 27 s (bands at 450 k-points) on 16 vCPUs, summing to 75 s.", "BoltzTraP2, band interpolation and Boltzmann transport, 3 runs (12 atoms): from 6 s (9 bands, 450 irreducible k-points) to 8 s (9 bands, 184 irreducible k-points) on 4 vCPUs (AMD EPYC), summing to 21 s.", "Together these used 21 vCPU-minutes."]}}